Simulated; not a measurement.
{"fragment": "SiH3SiH2", "formula": "Si2H5", "covered_by": "hfac*, 2 in the cell, or 1.3 a nm²", "abbreviations": {"hfac": "hexafluoroacetylacetonate, C5HO2F6"}, "face": "Ru(0001)", "about": "Part of a network of reactions for the thermal atomic layer deposition of Ru on itself. The slab was cut from the crystal at rev-vdW-DF2's lattice (a = 2.711, c = 4.276 Å), and is 6.4 Å thick, with its lowest 50% of atoms held. In rev-vdW-DF2's tests of this slab with Cl, CO and an adatom, a finer k-mesh than the energies' moved an energy of adsorption by up to 0.01 eV (0.5%), a wider cell (where the site was the same) by 0.01 eV (0.6%), and more held layers by 0.07 eV (3.3%), where the percentages are of those energies' mean size.", "method": "Plane-wave PAW DFT in our DFT code. rev-vdW-DF2 made the structures and vibrations, from starts that learned potentials proposed, and r²SCAN+rVV10, optB88-vdW and RPBE are single points on those structures. optB88-vdW is close kin to rev-vdW-DF2, so their agreement shows little. RPBE has no dispersion, so it binds large fragments too weakly, to the slab and to each other. A star marks what is adsorbed. Energies are electronic, with no zero-point energy unless they say so. PET-MAD ran with D3 dispersion. The slab is Ru100, with its lowest 50 atoms held, in a cell of 1.59 nm² by 25 Å, with a dipole correction. Its k-mesh is 2×2 shifted for structures and 3×3 shifted for energies, which are extrapolated from a Gaussian smearing of 0.2 eV. Each energy had a search for lower electronic states. rev-vdW-DF2's also tested for a magnet, and the other methods have spin only where it found one. In a bond or a structure the slab's atoms are marked (s) and the layer's (l), and z is from the slab's highest atom under the layer alone. Atoms count as bonded within 1.22 times the sum of their covalent radii plus 0.1 Å, and hollows of different stacking aren't told apart. Wavenumbers are with the slab held still, so by the reduced mass the stretch of a bond to one of its atoms is too low, by up to about half where that atom is much the lighter. The layer is held still too, so the stretch of a heavy atom's bond to one of its light atoms can be several times too low. The layer's copies are spectators, and whatever the equation names is added to them. Every structure has that same count, which stay whole on the slab but are arranged anew, and its energy is taken against the layer alone, as its own search arranged it, which needn't be the lowest way. What is added can squeeze the spectators into the rest of a small cell, which can cost more than on a wide face at this coverage. Only a metal atom that is added, bare or in a complex, may bond to spectators, and not if one of its ligands is their like. Any other bond to one counts as another species, and so as another step. Whether such a layer would form, or last at a process's temperature, isn't tested here.", "the_layer_alone_in_rev-vdW-DF2": {"copies_by_their_bonds": {"C to 1 Ru (×2); C to 2 Ru; O to 2 Ru (×2)": 2}}, "known_errors": ["Against 9 binding energies of H, O and small molecules on Ru, Rh and Ir, derived from measurements, the mean absolute error was 0.33 eV (29% of the mean size) in rev-vdW-DF2, 0.49 (43%) in r²SCAN+rVV10, 0.33 (29%) in optB88-vdW and 0.29 (25%) in RPBE. In rev-vdW-DF2, all of them were too strong. RPBE's error is mostly that of NH₃ and two alkanes, which it binds too weakly or not at all. In rev-vdW-DF2, 7 differences between them of over 0.2 eV (0.61 on average) were 25% off, and 100% had the right sign. So rev-vdW-DF2 missed our pass mark (0.2 eV and 25%, with differences under 50% off and 85% right in sign). Trends between faces are barely tested. No measured case had a halogen, a precursor or a large ligand, or was on Mo or a compound.", "That check is of clean faces. Among spectators only two values were checked, water's binding among O on Ru and CO's barrier to burning among O on Rh (with 0.44 of a layer, against the measured 0.5), and the mean absolute error was 0.18 eV (20% of the mean size) in rev-vdW-DF2, 0.33 (37%) in r²SCAN+rVV10, 0.18 (21%) in optB88-vdW and 0.27 (30%) in RPBE. These are too few for a pass.", "A lower arrangement may exist. A fragment that is no step's reactant has seldom had such a start.", "Of 161 random states and tops on covered faces, a search twice as long from another seed found one lower by over 0.1 eV for 29 (18%), by 1.12 eV at most, and only a higher one for 25. It found one for 1 of the 2 that had none.", "In 14 random cases with no spin in the narrower cells, VASP's r²SCAN+rVV10 gave the saddles' heights over their two ends within 0.008 eV of this program's on average (1.0% of their mean size), and 0.04 eV at worst."], "search": "The learned potential PET-MAD relaxed 73 starts, and then 32 changes to the lowest. Some were set aside, as it broke up (12 starts); it bonded to a spectator (3 starts); a spectator broke up (1 start). Another learned potential relaxed the lowest again. DFT relaxed 4 of the proposed structures.", "reaction": "2 SiH4(g) → SiH3SiH2* + 1.5 H2(g)", "its_energy_eV": {"covered": {"rev-vdW-DF2": -4.7, "r²SCAN+rVV10": -5.33, "optB88-vdW": -4.3, "RPBE": -3.35, "range": "1.98 eV, 45% of their mean size (1.03 eV without RPBE)", "signs": "agree"}}, "in_rev-vdW-DF2": {"bonded": "Si to 3 Ru (×2); H to 1 Ru (×3)", "bonds_to_the_slab_Å": {"Si1–Ru(s)": [2.33, 2.38, 2.4], "H2–Ru(s)": [1.68], "Si4–Ru(s)": [2.35, 2.39, 2.4], "H5–Ru(s)": [1.71], "H6–Ru(s)": [1.69]}, "own_bonds_Å": {"Si1–H3": 1.5, "Si1–Si4": 2.88, "Si4–H5": 1.75, "Si4–H6": 1.84, "Si4–H7": 1.49}, "bader_charge_e": 0.7, "bader_charges_e": {"Si1": 1.25, "H2": -0.23, "H3": -0.61, "Si4": 1.55, "H5": -0.36, "H6": -0.3, "H7": -0.6}, "work_function_eV": {"the_layer_alone": 5.59, "with_it": 5.35}, "wavenumbers_cm-1": "186 194 217 264 344 347 362 365 420 442 511 524 592 639 736 1015 1668 1733 1769 2119 2143", "to_the_nearest_spectators_Å": ["H5–O(l) 2.45", "Si4–F(l) 3.45"], "structure_Å": "Si1 0.00 0.00 1.68; H2 0.15 1.91 1.58; H3 -0.04 0.03 3.17; Si4 1.46 -2.48 1.70; H5 2.88 -3.50 1.62; H6 -0.08 -3.49 1.63; H7 1.44 -2.50 3.19; Ru(s) 1.48 -0.87 -0.01; Ru(s) 0.11 1.55 -0.06; Ru(s) -1.33 -0.94 -0.06; Ru(s) 2.84 -3.28 -0.08; Ru(s) 0.04 -3.32 -0.05; O(l) 5.06 -4.61 1.66; F(l) 0.82 -5.76 2.58"}, "notes": ["So that value says nothing of the layer's effect, and isn't given."], "doubts": ["Some of these results are doubtful; see the notes after them."], "notes_on_the_results": {"doubts": ["In rev-vdW-DF2 3 of 4 starts of SiH3SiH2* didn't stay as they were. The lowest of those became SiH2SiH2* + H*, 0.16 eV below the given state, which may be short-lived."]}, "run_times": ["a search for a fragment's layers with the learned potential PET-MAD (212 atoms): 6,185 s on 16 vCPUs (AMD EPYC).", "anneals by molecular dynamics, and relaxations with a learned potential, and not DFT (128 atoms): 89 s on one shared H100.", "relaxations with a learned potential, and not DFT, 2 runs (128 to 135 atoms): 1 to 2 s each on one shared H100.", "rev-vdW-DF2 relaxation of a slab in our DFT code, 8 runs (128 to 135 atoms): 179 to 570 s each on 16 vCPUs (AMD EPYC, Intel Xeon).", "a run of our DFT code that needed more memory, 2 runs (128 to 135 atoms): 363 to 1,085 s each on 16 vCPUs (AMD EPYC).", "rev-vdW-DF2 single point on a slab in our DFT code, with a search for lower electronic states, 2 runs (128 to 135 atoms): 447 to 512 s each on 32 vCPUs (AMD EPYC).", "a search for a fragment's poses with the learned potential PET-MAD (107 atoms): 251 s on 16 vCPUs (AMD EPYC).", "a search for a fragment's poses among spectators with the learned potential PET-MAD (135 atoms): 577 s on 16 vCPUs (AMD EPYC).", "rev-vdW-DF2 single point on a slab in our DFT code, with a search for lower electronic states, 2 runs (128 atoms): 69 to 893 s each on 16 vCPUs (AMD EPYC).", "r²SCAN+rVV10 single point on a slab in our DFT code, with a search for lower electronic states, 2 runs (128 to 135 atoms): 376 to 574 s each on 16 vCPUs (AMD EPYC, Intel Xeon).", "optB88-vdW single point on a slab in our DFT code, with a search for lower electronic states, 2 runs (128 to 135 atoms): 141 to 307 s each on 16 vCPUs (AMD EPYC, Intel Xeon).", "RPBE single point on a slab in our DFT code, with a search for lower electronic states, 2 runs (128 to 135 atoms): 119 to 122 s each on 16 vCPUs (AMD EPYC).", "rev-vdW-DF2 force constants of an adsorbate by finite differences in our DFT code, 2 runs (135 atoms): 704 to 1,904 s each on 16 vCPUs (AMD EPYC, Intel Xeon)."]}